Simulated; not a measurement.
{"fragment": "MoO2Br2", "formula": "MoO2Br2", "covered_by": "O*, 12 in the cell, or 10.8 a nm²", "face": "Mo(321)", "about": "Part of a network of reactions for the thermal atomic layer deposition of Mo on itself. The slab was cut from the crystal at rev-vdW-DF2's lattice (a = 3.149 Å), and is 8.2 Å thick, with its lowest 45% of atoms held. It has narrow (110) terraces, between close-packed steps. In rev-vdW-DF2's tests of this slab with Cl, CO and an adatom, a finer k-mesh than the energies' moved an energy of adsorption by up to 0.02 eV (0.9%), a wider cell (where the site was the same) by 0.010 eV (0.5%), and more held layers by 0.007 eV (0.4%), where the percentages are of those energies' mean size.", "method": "Plane-wave PAW DFT in our DFT code. rev-vdW-DF2 made the structures and vibrations, from starts that learned potentials proposed, and r²SCAN+rVV10, optB88-vdW and RPBE are single points on those structures. optB88-vdW is close kin to rev-vdW-DF2, so their agreement shows little. RPBE has no dispersion, so it binds large fragments too weakly, to the slab and to each other. A star marks what is adsorbed. Energies are electronic, with no zero-point energy unless they say so. PET-MAD ran with D3 dispersion. The slab is Mo66, with its lowest 30 atoms held, in a cell of 1.11 nm² by 25 Å, with a dipole correction. Its k-mesh is 2×2 shifted for structures and 3×3 for energies, which are extrapolated from a Gaussian smearing of 0.2 eV. Each energy had a search for lower electronic states. rev-vdW-DF2's also tested for a magnet, and the other methods have spin only where it found one. In a bond or a structure the slab's atoms are marked (s) and the layer's (l), and z is from the slab's highest atom under the layer alone. Atoms count as bonded within 1.22 times the sum of their covalent radii plus 0.1 Å, and hollows of different stacking aren't told apart. Wavenumbers are with the slab held still, so by the reduced mass the stretch of a bond to one of its atoms is too low, by up to about half where that atom is much the lighter. The layer is held still too, so the stretch of a heavy atom's bond to one of its light atoms can be several times too low. The layer's copies are spectators, and whatever the equation names is added to them. Every structure has that same count, which stay whole on the slab but are arranged anew, and its energy is taken against the layer alone, as its own search arranged it, which needn't be the lowest way. What is added can squeeze the spectators into the rest of a small cell, which can cost more than on a wide face at this coverage. Only a metal atom that is added, bare or in a complex, may bond to spectators, and not if one of its ligands is their like. Any other bond to one counts as another species, and so as another step. Whether such a layer would form, or last at a process's temperature, isn't tested here.", "the_layer_alone_in_rev-vdW-DF2": {"copies_by_their_bonds": {"O to 3 Mo": 12}}, "known_errors": ["Against 9 binding energies of H, O and small molecules on Ru, Rh and Ir, derived from measurements, the mean absolute error was 0.33 eV (29% of the mean size) in rev-vdW-DF2, 0.49 (43%) in r²SCAN+rVV10, 0.33 (29%) in optB88-vdW and 0.29 (25%) in RPBE. In rev-vdW-DF2, all of them were too strong. RPBE's error is mostly that of NH₃ and two alkanes, which it binds too weakly or not at all. In rev-vdW-DF2, 7 differences between them of over 0.2 eV (0.61 on average) were 25% off, and 100% had the right sign. So rev-vdW-DF2 missed our pass mark (0.2 eV and 25%, with differences under 50% off and 85% right in sign). Trends between faces are barely tested. No measured case had a halogen, a precursor or a large ligand, or was on Mo or a compound.", "In all 26 whole reactions that were checked against tabulated enthalpies (of metal halides, carbonyls and RuO₄), all four methods put the way from the gaseous precursor to the film too far uphill, by a mean 1.6 to 1.9 eV a molecule (47% to 57% of the mean size). Their spread doesn't show this error, and how it's shared among the steps is unknown.", "That check is of clean faces. Among spectators only two values were checked, water's binding among O on Ru and CO's barrier to burning among O on Rh (with 0.44 of a layer, against the measured 0.5), and the mean absolute error was 0.18 eV (20% of the mean size) in rev-vdW-DF2, 0.33 (37%) in r²SCAN+rVV10, 0.18 (21%) in optB88-vdW and 0.27 (30%) in RPBE. These are too few for a pass.", "A lower arrangement may exist. A fragment that is no step's reactant has seldom had such a start.", "Of 161 random states and tops on covered faces, a search twice as long from another seed found one lower by over 0.1 eV for 29 (18%), by 1.12 eV at most, and only a higher one for 25. It found one for 1 of the 2 that had none.", "In 14 random cases with no spin in the narrower cells, VASP's r²SCAN+rVV10 gave the saddles' heights over their two ends within 0.008 eV of this program's on average (1.0% of their mean size), and 0.04 eV at worst."], "search": "The learned potential PET-MAD relaxed 56 starts, and then 80 changes to the lowest. The starts brought the free molecule down onto the layer or into a hole in it, or took its poses from the clean face, so a lower form may lie behind a barrier. Some were set aside, as it bonded to a spectator (20 starts); it broke up (1 start); two spectators came within bonding distance (1 start). Another learned potential relaxed the lowest again. DFT relaxed 4 of the proposed structures.", "reaction": "MoO2Br2(g) → MoO2Br2*", "its_energy_eV": {"covered": {"rev-vdW-DF2": -3.41, "r²SCAN+rVV10": -3.96, "optB88-vdW": -3.38, "RPBE": -1.06, "range": "2.90 eV, 98% of their mean size (0.58 eV without RPBE)", "signs": "agree"}, "clean": {"rev-vdW-DF2": -6.47, "r²SCAN+rVV10": -7.16, "optB88-vdW": -6.38, "RPBE": -4.41}}, "rise_from_the_clean_face_eV": {"rev-vdW-DF2": 3.06, "r²SCAN+rVV10": 3.19, "optB88-vdW": 3.0, "RPBE": 3.35, "range": "0.35 eV, 11% of their mean size (0.19 eV without RPBE)", "signs": "agree"}, "entrance": "PET-MAD pressed the molecule through the layer onto the slab and lifted it off in several ways, and DFT relaxed only the highest point of the lowest one or two, with the height of its centre held and springs that keep its bonds from stretching far, which can raise it. A point whose layer then moved by over 0.8 Å is passed over, so the easiest way in may be lower. It lay 2.0 Å from the slab, and at 1.63 eV against the free molecule in rev-vdW-DF2. It was still 1.7 Å above the layer there, so that energy probably comes from bending the molecule or rearranging the layer, which weren't told apart. It may be a real cost of getting ready to bind, or may be the search's. In rev-vdW-DF2 it takes 2.0 eV/Å to hold it there, so it's on a steep slope, and the top lies elsewhere.", "in_rev-vdW-DF2": {"bonded": "Mo to 5 Mo; Br to 2 Mo (×2); O to 4 Mo; O to 2 Mo", "bonded_on_the_clean_face": "Mo to 6 Mo; Br to 3 Mo; Br to 1 Mo; O to 2 Mo (×2)", "bonds_to_the_slab_Å": {"Mo1–Mo(s)": [2.5, 2.62, 2.86, 3.1, 3.21], "Br2–Mo(s)": [2.68, 2.71], "Br3–Mo(s)": [2.67, 2.88], "O4–Mo(s)": [2.11, 2.16, 2.3, 2.31], "O5–Mo(s)": [2.01, 2.09]}, "own_bonds_Å": {"Mo1–Br2": 2.75, "Mo1–Br3": 2.56, "Mo1–O4": 2.26, "Mo1–O5": 1.97}, "bader_charge_e": -1.91, "bader_charges_e": {"Mo1": 0.96, "Br2": -0.38, "Br3": -0.4, "O4": -1.11, "O5": -0.98}, "work_function_eV": {"the_layer_alone": 5.36, "with_it": 5.64}, "wavenumbers_cm-1": "78 95 109 117 142 145 171 188 228 253 351 389 448 517 560", "to_the_nearest_spectators_Å": ["O5–O(l) 2.72", "O4–O(l) 2.84", "O5–O(l) 2.84"], "structure_Å": "Mo1 0.00 0.00 0.80; Br2 -2.39 0.25 2.13; Br3 0.33 2.42 1.55; O4 1.61 -1.32 -0.08; O5 -0.48 -1.80 1.43; Mo(s) 0.43 -0.68 -1.70; Mo(s) -1.52 1.08 -1.68; Mo(s) 1.46 1.87 -0.80; Mo(s) 0.19 -3.13 0.08; Mo(s) -1.94 -1.37 0.01; Mo(s) -3.82 0.65 -0.09; Mo(s) -0.60 3.62 -0.89; Mo(s) 2.38 -2.57 -1.67; Mo(s) 3.38 -0.05 -0.85; O(l) 1.39 -3.78 1.39; O(l) 3.63 -3.33 -0.21; O(l) -1.26 -4.40 0.57"}, "doubts": ["Some of these results are doubtful; see the notes after them."], "notes_on_the_results": {"doubts": ["In rev-vdW-DF2 1 of 5 starts of MoO2Br2* on the clean face didn't stay as they were. The lowest of those became MoO2Br* + Br*, 0.12 eV below the given state, which may be short-lived.", "On PET-MAD 83 of 112 starts of MoO2Br2* on the clean face broke up, so it may split as it lands. Its state is only the lowest that stayed whole."]}, "run_times": ["a search for a fragment's layers with the learned potential PET-MAD (92 atoms): 1,956 s on 16 vCPUs (AMD EPYC).", "anneals by molecular dynamics, and relaxations with a learned potential, and not DFT (78 atoms): 146 s on one shared H100.", "relaxations with a learned potential, and not DFT, 2 runs (78 to 83 atoms): 1 s each on one shared H100.", "rev-vdW-DF2 relaxation of a slab in our DFT code, 9 runs (78 to 83 atoms): 87 to 470 s each on 16 vCPUs (AMD EPYC, Intel Xeon).", "rev-vdW-DF2 single point on a slab in our DFT code, with a search for lower electronic states, 7 runs (78 to 83 atoms): 26 to 1,195 s each on 16 vCPUs (AMD EPYC, Intel Xeon).", "a search for a fragment's poses with the learned potential PET-MAD (71 atoms): 907 s on 16 vCPUs (Intel Xeon).", "a search for a fragment's poses among spectators with the learned potential PET-MAD (83 atoms): 671 s on 16 vCPUs (AMD EPYC).", "r²SCAN+rVV10 single point on a slab in our DFT code, with a search for lower electronic states, 4 runs (78 to 83 atoms): 299 to 4,141 s each on 16 vCPUs (AMD EPYC, Intel Xeon).", "optB88-vdW single point on a slab in our DFT code, with a search for lower electronic states, 4 runs (78 to 83 atoms): 54 to 759 s each on 16 vCPUs (AMD EPYC, Intel Xeon).", "RPBE single point on a slab in our DFT code, with a search for lower electronic states, 4 runs (78 to 83 atoms): 43 to 365 s each on 16 vCPUs (AMD EPYC).", "rev-vdW-DF2 force constants of an adsorbate by finite differences in our DFT code (83 atoms): 465 s on 16 vCPUs (AMD EPYC).", "rev-vdW-DF2 relaxation with a molecule's height held in our DFT code, with the learned potential PET-MAD choosing the steps (83 atoms): 654 s on 16 vCPUs (Intel Xeon)."]}